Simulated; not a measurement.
{"formula": "Y2MgIr4Ga3", "space_group": "P-4m2", "property": "plasma frequency and Fermi velocity", "method": {"name": "r²SCAN", "program": "The DFT code and BoltzTraP2 26.3.1", "known_error": "In our tests on 28 metals, its plasma frequencies missed the measured ones by 13% in the median and were mostly too high, most of all in the magnets Fe and FeSn, at 1.7 and 2.6 times the measured."}, "notes": ["BoltzTraP2 interpolated the bands from 126 irreducible k-points. The sums over the Fermi surface are at 300 K, without spin–orbit coupling. The plasma frequency is Drude's, unscreened. All electrons are taken to have one mean free path λ, which isn't calculated. Correlations that make electrons heavier are left out."], "values": {"plasma_frequency_eV": 3.86, "rms_fermi_velocity_1e5_m_per_s": 4.83, "resistivity_times_mean_free_path_1e-16_ohm_m2": 16.7, "lowest_plasma_frequency_eV": 3.44, "highest_plasma_frequency_eV": 4.06, "resistivity_times_mean_free_path_along_best_axis_1e-16_ohm_m2": 15.1, "resistivity_times_mean_free_path_along_worst_axis_1e-16_ohm_m2": 21.4}, "structure": {"cell": {"a": 4.165, "c": 10.477}, "sites": [["Y", "2g", 0, 0.5, 0.2677], ["Mg", "1a", 0, 0, 0], ["Ir", "1c", 0.5, 0.5, 0.5], ["Ir", "1d", 0, 0, 0.5], ["Ir", "2g", 0, 0.5, 0.857], ["Ga", "1b", 0.5, 0.5, 0], ["Ga", "2g", 0, 0.5, 0.6251]], "relaxed_in": "r²SCAN", "starting_structure": "a calculated one from the Alexandria database"}, "ground_state": {"method": "r²SCAN", "program": "dft", "energy_above_hull_meV_per_atom": 38, "magnetic_order": "none"}, "notes_on_the_results": {"notes": ["The plasma frequency is 4.06 eV in the ab plane and 3.44 along c, with a root mean square of 3.86. On their own k-mesh, these sums have 0.45 states per eV and atom at the Fermi level.", "The resistivity times λ is 15.1 × 10⁻¹⁶ Ω m² in the ab plane and 21.4 along c, with a harmonic mean of 16.7."]}, "run_times": {"this_property": ["r²SCAN single point with band energies (10 atoms, 256 k-points, bands at 50 k-points): 30 s on 4 vCPUs (AMD EPYC).", "r²SCAN single point with band energies, 2 runs (10 atoms, 256 k-points): 15 s (bands at 126 k-points) and 28 s (bands at 320 k-points) on 16 vCPUs (AMD EPYC).", "BoltzTraP2, band interpolation and Boltzmann transport, 2 runs (10 atoms, 10 bands): 5 s (50 irreducible k-points) and 5 s (126 irreducible k-points) on 4 vCPUs (AMD EPYC).", "Together these used 14 vCPU-minutes."]}}